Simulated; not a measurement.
{"material": "PbHfO₃/Sr₀.₅Pb₀.₅HfO₃ on SrZrO₃(001)", "family": "junctions of perovskite oxides", "design": {"substrate": "SrZrO3", "face": "001", "first": "PbHfO3", "second": "Sr0.5Pb0.5HfO3"}, "junction": "PbHfO₃/Sr₀.₅Pb₀.₅HfO₃ on SrZrO₃(001)", "structure": "perovskite", "substrate": "SrZrO₃", "face": "(001)", "method": {"program": "dft", "version": "0.2.0 for most permittivities and relaxations of superlattices", "settings": "PAW at 520 eV. Each layer is relaxed in r²SCAN as a strained bulk crystal. Its band edges are those of a dielectric-dependent hybrid, which is PBE0 with its share of exact exchange set once to the inverse of the layer's electronic permittivity in r²SCAN. r²SCAN adds the shifts from a finer k-mesh and from spin–orbit coupling. The potentials at the atoms of an r²SCAN superlattice line up the two layers, whose middles are held while the interfaces relax, and the barriers are the mean of its two interfaces'."}, "check_against_measurements": {"summary": "The barrier for holes was compared with five measured junctions (Schafranek et al., 2011; Treske et al., 2015; Baniecki et al., 2017; Kim et al., 2019; Hoffmann et al., 2026), which are too few for a verdict. Two of the five are photoemission values that their authors think 0.3 and 0.4 eV too small, and two more junctions were left out since laboratories disagree. Its mean error was 0.58 eV in a value, more than the measured values' mean size of 0.34 eV, and 0.43 eV in a change between two junctions, which beats predicting no change (0.73 eV) only through one of the five. Two barriers calculated as 1.1 eV were measured as 0.16 and 0.30 eV, and one calculated as −0.54 eV as 0.15 eV. HSE06, which hadn't been chosen beforehand, did better on the same five, with 0.37 eV in a value and 0.16 eV in a change. The barrier for electrons did worse than predicting no change, with a mean error of 1.2 eV on six junctions, whose values were derived from valence offsets and gaps, or from tunnelling fits that their authors call underestimates (Kim et al., 2017 and 2019; Cho et al., 2021). Alloys and the gaps are unchecked.", "properties": {"barrier for holes": {"bar": "missed, with too few cases, an error in a change of 0.43 eV, against a bar of 0.35 and 0.73 for predicting no change, and an error in a value of 0.58 eV, against a bar of 0.17", "least_change_taken_as_resolved": "0.75 eV"}}, "failed": {"barrier for electrons": "an error in a change of 0.83 eV, against a bar of 0.13 and 0.27 for predicting no change"}}, "warnings": "An alloy is one small ordered cell, the interfaces are undoped, and the atoms don't vibrate. Whether a layer could be grown, or would relax its strain, separate or take another structure, is untested. Each bulk layer keeps a centre of inversion, so a ferroelectric is calculated unpolarised. The superlattice's free planes can polarise. In five junctions with a titanate, barring their moves in the plane changed the r²SCAN line-up by up to 0.05 eV. Relaxed in the DFT code's r²SCAN, eleven alloys' lattice constants lay from 0.1% below to 0.8% above the interpolated ones, so an alloy's strains can be out by that much. Two B cations in equal amounts are in rock-salt order, whose gap may be far from a random alloy's. The layers share an AO plane at one interface and a BO₂ plane at the other, and the barriers are the mean of the two. Those planes leave no charge even where the cations' valences differ, so any electron gas is left out.", "definitions": "The barrier for electrons is the second layer's conduction edge less the first's, and that for holes is the first's valence edge less the second's. Of the four methods, the last is the result, and the only one that the check against measurements speaks of. The substrate only sets the lattice in the plane. Strain is positive under tension, against a lattice that in an alloy is interpolated linearly between calculated ones.", "barriers_from_the_first_layer_into_the_second_eV": {"r²SCAN": {"electrons": 0.821, "holes": -0.09}, "HSE06": {"electrons": 0.855, "holes": -0.08}, "dielectric-dependent hybrid": {"electrons": 0.939, "holes": 0.065}, "that hybrid with spin–orbit coupling": {"electrons": 0.751, "holes": 0.05}}, "calculated_alignment": "between straddling and staggered, as one barrier is under 0.1 eV", "layers": [{"material": "PbHfO₃", "is_an_ordered_model_of_an_alloy": false, "strains_along_the_cell_vectors_in_the_plane_percent": [-0.03, -0.03], "principal_strains_in_the_plane_percent": [-0.03, -0.03], "strain_along_the_growth_percent": -0.07, "mean_bonds_A": {"Hf–O": 2.089}, "mean_B_O_B_angles_degrees": {"in the plane": 159.3, "across the plane": 159.1}, "electronic_permittivity_r2scan": 5.77, "share_of_exact_exchange": 0.173, "orbitals_of_the_edges_r2scan": {"valence": {"O 2p": 0.764, "Pb 6s": 0.226}, "conduction": {"O 2s": 0.152, "O 2p": 0.066, "Hf 5s": 0.009, "Hf 6s": 0.007, "Hf 5d": 0.076, "Pb 6p": 0.69}}, "gap_eV": {"r²SCAN": 3.137, "HSE06": 3.709, "dielectric-dependent hybrid": 3.856, "that hybrid with spin–orbit coupling": 3.497}, "structure_before_relaxing_A": {"symbols": ["O", "O", "O", "O", "O", "O", "O", "O", "O", "O", "O", "O", "Hf", "Hf", "Hf", "Hf", "Pb", "Pb", "Pb", "Pb"], "cell": [[5.812, 0.0, 0.0], [0.0, 5.812, 0.0], [0.0, 0.0, 8.223697]], "positions": [[1.3077, 1.5983, -0.205598], [4.2137, 1.3077, 0.205598], [1.5983, 4.5043, -0.205598], [4.5043, 4.2137, 0.205598], [0.290592, 0.0, 2.055924], [2.615408, 2.906, 2.055924], [1.3077, 1.5983, 4.317447], [4.2137, 1.3077, 3.90625], [1.5983, 4.5043, 4.317447], [4.5043, 4.2137, 3.90625], [-0.290592, 0.0, 6.167773], [3.196592, 2.906, 6.167773], [0.0, 0.0, 0.0], [2.906, 2.906, 0.0], [0.0, 0.0, 4.111849], [2.906, 2.906, 4.111849], [2.906, 0.0, 2.055924], [0.0, 2.906, 2.055924], [2.906, 0.0, 6.167773], [0.0, 2.906, 6.167773]]}, "structure_after_relaxing_A": {"symbols": ["O", "O", "O", "O", "O", "O", "O", "O", "O", "O", "O", "O", "Hf", "Hf", "Hf", "Hf", "Pb", "Pb", "Pb", "Pb"], "cell": [[5.812, 0.0, 0.0], [0.0, 5.812, 0.0], [0.0, 0.0, 8.216637]], "positions": [[1.280532, 1.624111, 7.931677], [4.186532, 1.281889, 0.28496], [1.625468, 4.530111, 7.931677], [4.531468, 4.187889, 0.28496], [0.376192, 0.036292, 2.054159], [2.529808, 2.942292, 2.054159], [1.280532, 1.624111, 4.393278], [4.186532, 1.281889, 3.823359], [1.625468, 4.530111, 4.393278], [4.531468, 4.187889, 3.823359], [5.435808, -0.036292, 6.162478], [3.282192, 2.869708, 6.162478], [0.0, -0.0, 0.0], [2.906, 2.906, 0.0], [0.0, -0.0, 4.108319], [2.906, 2.906, 4.108319], [2.943763, -0.062488, 2.054159], [-0.037763, 2.843512, 2.054159], [2.868237, 0.062488, 6.162478], [0.037763, 2.968488, 6.162478]]}}, {"material": "Sr₀.₅Pb₀.₅HfO₃", "is_an_ordered_model_of_an_alloy": true, "strains_along_the_cell_vectors_in_the_plane_percent": [0.26, 0.26], "principal_strains_in_the_plane_percent": [0.26, 0.26], "strain_along_the_growth_percent": -0.25, "mean_bonds_A": {"Hf–O": 2.087}, "mean_B_O_B_angles_degrees": {"in the plane": 159.1, "across the plane": 158.0}, "electronic_permittivity_r2scan": 4.85, "share_of_exact_exchange": 0.206, "orbitals_of_the_edges_r2scan": {"valence": {"O 2p": 0.77, "Pb 6s": 0.221}, "conduction": {"O 2s": 0.108, "O 2p": 0.121, "Hf 5s": 0.006, "Hf 6s": 0.013, "Hf 5d": 0.088, "Sr 5s": 0.084, "Pb 6p": 0.575}}, "gap_eV": {"r²SCAN": 3.869, "HSE06": 4.484, "dielectric-dependent hybrid": 4.861, "that hybrid with spin–orbit coupling": 4.297}, "structure_before_relaxing_A": {"symbols": ["O", "O", "O", "O", "O", "O", "O", "O", "O", "O", "O", "O", "Hf", "Hf", "Hf", "Hf", "Sr", "Pb", "Sr", "Pb"], "cell": [[5.812, 0.0, 0.0], [0.0, 5.812, 0.0], [0.0, 0.0, 8.185299]], "positions": [[1.3077, 1.5983, -0.204637], [4.2137, 1.3077, 0.204637], [1.5983, 4.5043, -0.204637], [4.5043, 4.2137, 0.204637], [0.290593, 0.0, 2.046325], [2.615407, 2.906, 2.046325], [1.3077, 1.5983, 4.297287], [4.2137, 1.3077, 3.888012], [1.5983, 4.5043, 4.297287], [4.5043, 4.2137, 3.888012], [-0.290593, 0.0, 6.138974], [3.196593, 2.906, 6.138974], [0.0, 0.0, 0.0], [2.906, 2.906, 0.0], [0.0, 0.0, 4.092649], [2.906, 2.906, 4.092649], [2.906, 0.0, 2.046325], [0.0, 2.906, 2.046325], [2.906, 0.0, 6.138974], [0.0, 2.906, 6.138974]]}, "structure_after_relaxing_A": {"symbols": ["O", "O", "O", "O", "O", "O", "O", "O", "O", "O", "O", "O", "Hf", "Hf", "Hf", "Hf", "Sr", "Pb", "Sr", "Pb"], "cell": [[5.812, 0.0, 0.0], [0.0, 5.812, 0.0], [0.0, 0.0, 8.177147]], "positions": [[1.310199, 1.597224, 7.847483], [4.172604, 1.26852, 0.263988], [1.639396, 4.54348, 7.913159], [4.501801, 4.214776, 0.329664], [0.399312, 0.06539, 2.044287], [2.51701, 2.952099, 2.044287], [1.310199, 1.597224, 4.418237], [4.172604, 1.26852, 3.824586], [1.639396, 4.54348, 4.352561], [4.501801, 4.214776, 3.75891], [5.412688, -0.06539, 6.13286], [3.29499, 2.859901, 6.13286], [0.0, -0.0, -0.0], [2.906, 2.906, -0.0], [0.0, -0.0, 4.088573], [2.906, 2.906, 4.088573], [2.930118, -0.124206, 2.044287], [-0.057399, 2.836178, 2.044287], [2.881882, 0.124206, 6.13286], [0.057399, 2.975822, 6.13286]]}}], "superlattice": {"thicknesses_A": {"PbHfO₃": 22.6, "Sr₀.₅Pb₀.₅HfO₃": 26.6}, "atoms_held": [1, 3, 6, 8, 11, 14, 17, 20, 23, 26, 29, 31, 34, 36, 39, 42, 45, 48, 51, 53, 56, 59, 63, 66, 70, 73, 76, 79, 82, 85, 89, 92, 95, 98, 102, 105, 108, 111, 115, 118], "structure_before_relaxing_A": {"symbols": ["O", "O", "O", "O", "O", "O", "O", "O", "O", "O", "O", "O", "O", "O", "O", "O", "O", "O", "O", "O", "O", "O", "O", "O", "O", "O", "O", "O", "O", "O", "O", "O", "O", "Hf", "Hf", "Hf", "Hf", "Hf", "Hf", "Hf", "Hf", "Hf", "Hf", "Hf", "Pb", "Pb", "Pb", "Pb", "Pb", "Pb", "Pb", "Pb", "Pb", "Pb", "Pb", "O", "O", "O", "O", "O", "O", "O", "O", "O", "O", "O", "O", "O", "O", "O", "O", "O", "O", "O", "O", "O", "O", "O", "O", "O", "O", "O", "O", "O", "O", "O", "O", "O", "O", "O", "O", "O", "O", "O", "Hf", "Hf", "Hf", "Hf", "Hf", "Hf", "Hf", "Hf", "Hf", "Hf", "Hf", "Hf", "Hf", "Sr", "Sr", "Sr", "Pb", "Pb", "Pb", "Sr", "Sr", "Sr", "Sr", "Pb", "Pb", "Pb"], "cell": [[5.812, 0.0, 0.0], [0.0, 5.812, 0.0], [0.0, 0.0, 49.17148]], "positions": [[1.280532, 1.624111, 48.886519], [1.280532, 1.624111, 7.931677], [1.280532, 1.624111, 16.148314], [4.186532, 1.281889, 8.501597], [4.186532, 1.281889, 16.718234], [1.625468, 4.530111, 48.886519], [1.625468, 4.530111, 7.931677], [1.625468, 4.530111, 16.148314], [4.531468, 4.187889, 8.501597], [4.531468, 4.187889, 16.718234], [0.376192, 0.036292, 2.054159], [0.376192, 0.036292, 10.270796], [0.376192, 0.036292, 18.487433], [2.529808, 2.942292, 2.054159], [2.529808, 2.942292, 10.270796], [2.529808, 2.942292, 18.487433], [1.280532, 1.624111, 4.393278], [1.280532, 1.624111, 12.609915], [1.280532, 1.624111, 20.826552], [4.186532, 1.281889, 3.823359], [4.186532, 1.281889, 12.039996], [4.186532, 1.281889, 20.256633], [1.625468, 4.530111, 4.393278], [1.625468, 4.530111, 12.609915], [1.625468, 4.530111, 20.826552], [4.531468, 4.187889, 3.823359], [4.531468, 4.187889, 12.039996], [4.531468, 4.187889, 20.256633], [5.435808, 5.775708, 6.162478], [5.435808, 5.775708, 14.379115], [3.282192, 2.869708, 6.162478], [3.282192, 2.869708, 14.379115], [3.282192, 2.869708, 22.595752], [0.0, 0.0, -0.0], [0.0, 0.0, 8.216637], [0.0, 0.0, 16.433274], [2.906, 2.906, 8.216637], [2.906, 2.906, 16.433274], [0.0, 0.0, 4.108319], [0.0, 0.0, 12.324956], [0.0, 0.0, 20.541593], [2.906, 2.906, 4.108319], [2.906, 2.906, 12.324956], [2.906, 2.906, 20.541593], [2.943763, 5.749512, 2.054159], [2.943763, 5.749512, 10.270796], [2.943763, 5.749512, 18.487433], [5.774237, 2.843512, 2.054159], [5.774237, 2.843512, 10.270796], [5.774237, 2.843512, 18.487433], [2.868237, 0.062488, 6.162478], [2.868237, 0.062488, 14.379115], [0.037763, 2.968488, 6.162478], [0.037763, 2.968488, 14.379115], [0.037763, 2.968488, 22.595752], [1.310199, 1.597224, 24.310375], [1.310199, 1.597224, 32.487522], [1.310199, 1.597224, 40.664669], [4.172604, 1.26852, 24.904027], [4.172604, 1.26852, 33.081174], [4.172604, 1.26852, 41.258321], [4.172604, 1.26852, 0.263988], [1.639396, 4.54348, 24.376051], [1.639396, 4.54348, 32.553198], [1.639396, 4.54348, 40.730345], [4.501801, 4.214776, 24.969703], [4.501801, 4.214776, 33.14685], [4.501801, 4.214776, 41.323997], [4.501801, 4.214776, 0.329664], [0.399312, 0.06539, 26.684326], [0.399312, 0.06539, 34.861473], [0.399312, 0.06539, 43.03862], [2.51701, 2.952099, 26.684326], [2.51701, 2.952099, 34.861473], [2.51701, 2.952099, 43.03862], [1.310199, 1.597224, 29.058276], [1.310199, 1.597224, 37.235423], [1.310199, 1.597224, 45.41257], [4.172604, 1.26852, 28.464625], [4.172604, 1.26852, 36.641772], [4.172604, 1.26852, 44.818919], [1.639396, 4.54348, 28.9926], [1.639396, 4.54348, 37.169747], [1.639396, 4.54348, 45.346894], [4.501801, 4.214776, 28.398949], [4.501801, 4.214776, 36.576096], [4.501801, 4.214776, 44.753243], [5.412688, 5.74661, 22.595752], [5.412688, 5.74661, 30.772899], [5.412688, 5.74661, 38.950046], [5.412688, 5.74661, 47.127193], [3.29499, 2.859901, 30.772899], [3.29499, 2.859901, 38.950046], [3.29499, 2.859901, 47.127193], [0.0, 0.0, 24.640039], [0.0, 0.0, 32.817186], [0.0, 0.0, 40.994333], [2.906, 2.906, 24.640039], [2.906, 2.906, 32.817186], [2.906, 2.906, 40.994333], [2.906, 2.906, 0.0], [0.0, 0.0, 28.728612], [0.0, 0.0, 36.905759], [0.0, 0.0, 45.082906], [2.906, 2.906, 28.728612], [2.906, 2.906, 36.905759], [2.906, 2.906, 45.082906], [2.930118, 5.687794, 26.684326], [2.930118, 5.687794, 34.861473], [2.930118, 5.687794, 43.03862], [5.754601, 2.836178, 26.684326], [5.754601, 2.836178, 34.861473], [5.754601, 2.836178, 43.03862], [2.881882, 0.124206, 22.595752], [2.881882, 0.124206, 30.772899], [2.881882, 0.124206, 38.950046], [2.881882, 0.124206, 47.127193], [0.057399, 2.975822, 30.772899], [0.057399, 2.975822, 38.950046], [0.057399, 2.975822, 47.127193]]}, "structure_after_relaxing_A": {"symbols": ["O", "O", "O", "O", "O", "O", "O", "O", "O", "O", "O", "O", "O", "O", "O", "O", "O", "O", "O", "O", "O", "O", "O", "O", "O", "O", "O", "O", "O", "O", "O", "O", "O", "Hf", "Hf", "Hf", "Hf", "Hf", "Hf", "Hf", "Hf", "Hf", "Hf", "Hf", "Pb", "Pb", "Pb", "Pb", "Pb", "Pb", "Pb", "Pb", "Pb", "Pb", "Pb", "O", "O", "O", "O", "O", "O", "O", "O", "O", "O", "O", "O", "O", "O", "O", "O", "O", "O", "O", "O", "O", "O", "O", "O", "O", "O", "O", "O", "O", "O", "O", "O", "O", "O", "O", "O", "O", "O", "O", "Hf", "Hf", "Hf", "Hf", "Hf", "Hf", "Hf", "Hf", "Hf", "Hf", "Hf", "Hf", "Hf", "Sr", "Sr", "Sr", "Pb", "Pb", "Pb", "Sr", "Sr", "Sr", "Sr", "Pb", "Pb", "Pb"], "cell": [[5.812, 0.0, 0.0], [0.0, 5.812, 0.0], [0.0, 0.0, 49.17148]], "positions": [[1.296892, 1.611458, 48.871304], [1.280532, 1.624111, 7.931677], [1.3299, 1.567377, 16.142418], [4.186532, 1.281889, 8.501597], [4.188213, 1.271644, 16.677243], [1.636096, 4.545335, 48.89135], [1.625468, 4.530111, 7.931677], [1.576827, 4.473397, 16.145257], [4.531468, 4.187889, 8.501597], [4.532574, 4.177068, 16.677638], [0.338235, 0.158638, 2.052588], [0.376192, 0.036292, 10.270796], [0.289582, -0.140975, 18.497461], [2.520829, 2.797417, 2.055057], [2.529808, 2.942292, 10.270796], [2.626243, 2.764514, 18.495999], [1.26809, 1.633768, 4.390842], [1.280532, 1.624111, 12.609915], [1.362699, 1.536891, 20.853665], [4.186704, 1.290155, 3.82808], [4.186532, 1.281889, 12.039996], [4.166201, 1.235805, 20.356543], [1.607867, 4.520686, 4.375162], [1.625468, 4.530111, 12.609915], [1.591698, 4.480864, 20.862575], [4.517568, 4.202058, 3.84996], [4.531468, 4.187889, 12.039996], [4.556569, 4.149909, 20.326725], [5.431347, 5.860696, 6.163597], [5.435808, 5.775708, 14.379115], [3.258969, 2.807249, 6.160037], [3.282192, 2.869708, 14.379115], [3.296783, 2.850252, 22.599722], [0.010721, -0.043434, -0.008729], [0.0, 0.0, 8.216637], [0.000161, 0.032114, 16.421425], [2.906, 2.906, 8.216637], [2.905272, 2.935735, 16.42261], [0.001193, -0.025583, 4.114531], [0.0, 0.0, 12.324956], [0.013246, 0.051075, 20.565523], [2.914943, 2.937833, 4.106623], [2.906, 2.906, 12.324956], [2.895589, 2.94365, 20.570616], [2.974514, 5.91372, 2.034124], [2.943763, 5.749512, 10.270796], [2.959224, 6.051448, 18.507789], [5.826979, 2.715783, 2.063039], [5.774237, 2.843512, 10.270796], [5.749843, 3.148543, 18.492175], [2.888895, 0.116837, 6.158369], [2.868237, 0.062488, 14.379115], [0.056749, 2.889165, 6.153073], [0.037763, 2.968488, 14.379115], [0.003841, 3.145995, 22.593074], [1.363259, 1.539662, 24.364292], [1.310199, 1.597224, 32.487522], [1.304217, 1.608198, 40.668457], [4.173218, 1.254628, 24.891997], [4.172604, 1.26852, 33.081174], [4.183925, 1.285124, 41.26409], [4.179965, 1.281201, 0.256684], [1.610051, 4.503624, 24.354038], [1.639396, 4.54348, 32.553198], [1.640069, 4.552959, 40.732559], [4.505414, 4.208208, 24.939598], [4.501801, 4.214776, 33.14685], [4.487434, 4.235043, 41.318533], [4.511839, 4.212317, 0.249633], [0.382766, -0.127246, 26.69153], [0.399312, 0.06539, 34.861473], [0.400973, 0.130973, 43.036051], [2.557379, 2.992085, 26.690181], [2.51701, 2.952099, 34.861473], [2.508542, 2.950149, 43.035876], [1.336811, 1.561904, 29.040511], [1.310199, 1.597224, 37.235423], [1.315218, 1.604799, 45.379346], [4.162165, 1.253908, 28.485104], [4.172604, 1.26852, 36.641772], [4.204741, 1.308378, 44.790358], [1.606129, 4.507499, 29.028252], [1.639396, 4.54348, 37.169747], [1.653836, 4.566555, 45.33283], [4.494268, 4.216367, 28.424791], [4.501801, 4.214776, 36.576096], [4.474773, 4.255677, 44.780666], [5.423052, 5.660094, 22.603486], [5.408583, 5.696868, 30.775916], [5.412688, 5.74661, 38.950046], [5.432843, 5.933277, 47.124006], [3.303818, 2.865497, 30.777986], [3.29499, 2.859901, 38.950046], [3.251997, 2.806821, 47.129707], [0.002553, 0.051304, 24.64967], [0.0, 0.0, 32.817186], [-0.001705, -0.012942, 40.987415], [2.895659, 2.905305, 24.64475], [2.906, 2.906, 32.817186], [2.910129, 2.913385, 40.995048], [2.911312, 2.945188, -0.001548], [-0.007322, 0.038347, 28.741532], [0.0, 0.0, 36.905759], [0.008161, -0.035883, 45.074089], [2.903069, 2.907212, 28.73679], [2.906, 2.906, 36.905759], [2.910514, 2.915003, 45.075957], [2.924209, 5.716205, 26.684903], [2.930118, 5.687794, 34.861473], [2.936101, 5.693374, 43.038725], [5.760087, 3.071995, 26.684596], [5.754601, 2.836178, 34.861473], [5.773019, 2.727674, 43.038805], [2.881705, 0.14461, 22.609784], [2.877691, 0.127339, 30.773601], [2.881882, 0.124206, 38.950046], [2.892381, 0.131969, 47.120256], [0.051449, 3.050432, 30.770354], [0.057399, 2.975822, 38.950046], [0.047545, 2.764196, 47.126685]]}}, "run_times": ["r²SCAN relaxation of a strained layer in the DFT code, 4 runs (20 atoms): 94 to 154 s each on 16 vCPUs (Intel Xeon).", "r²SCAN bands and permittivity of a strained layer in the DFT code, 2 runs (20 atoms): 111 to 183 s each on 16 vCPUs (AMD EPYC, Intel Xeon).", "r²SCAN, HSE06, dielectric-dependent hybrid and spin–orbit levels of a strained layer in the DFT code, 2 runs (20 atoms): 223 to 282 s each on 16 vCPUs (AMD EPYC, Intel Xeon).", "r²SCAN relaxation of the superlattice (120 atoms): 471 s on 16 vCPUs (AMD EPYC)."]}